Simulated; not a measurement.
{"formula": "Ba2LaAg5S6", "space_group": "C2/m", "property": "point defect", "of": {"defect": "Ag on Ba's site"}, "method": {"name": "r²SCAN supercell at one k-point, searched from several starting structures in PBEsol, corrected for its size, and set against HSE06's band edges", "program": "VASP 6.6.1, with our DFT code for the band edges and the permittivity, and pydefect 0.10.1 for the correction"}, "notes": ["Charges from +1 to −3 were calculated, in a supercell of 56 atoms whose images lie 9.5 Å apart. There, at one mean-value k-point, away from Γ, VASP relaxed 17 defect structures with PBEsol, and then, with r²SCAN, the best at each charge that the defect held. A relaxation stops, often at its first step in the second functional, once it is predicted to gain under 4 meV more in the first or 8 meV in the second, and that gain is counted. One that runs out of steps may have up to 50 meV left. The size correction (after Kumagai and Oba) uses a static permittivity of 13.2 to 14.9 by axis.", "Only the nearest neighbours are listed, so longer bonds may be left out.", "The remaining notes are on the crystal's structure and ground state.", "r²SCAN puts Cu's and Ag's filled d levels too high, so such a compound's gap is typically 0.6 to 1.1 eV too narrow, and can close."], "caution": "Some of these results are doubtful; see the notes after them.", "structure": {"cell": {"a": 14.033, "b": 4.266, "c": 11.261, "beta": 94.75}, "sites": [["Ag", "2a", 0, 0, 0], ["Ag", "4i", 0.0195, 0, 0.2533], ["Ag", "4i", 0.3563, 0, 0.0358], ["Ba", "4i", 0.251, 0, 0.709], ["La", "2d", 0, 0.5, 0.5], ["S", "4i", 0.1322, 0, 0.4477], ["S", "4i", 0.1581, 0, 0.0996], ["S", "4i", 0.414, 0, 0.2574]], "relaxed_in": "r²SCAN", "starting_structure": "a measured one from the Crystallography Open Database"}, "values": {"host_band_gap_eV": 2.25, "stable_charges": [0, -1], "transition_levels": [{"charges": "0/-1", "above_valence_band_eV": 0.06, "below_conduction_band_eV": 2.19, "kind": "shallow acceptor"}], "formation_energy_with_fermi_level_at_valence_band_top_eV": {"+1": 1.45, "0": 1.44, "-1": 1.51, "-2": 4.25, "-3": 6.99}, "formation_energy_with_fermi_level_in_mid_gap_eV": 0.38, "growth_for_these_energies": {"favours_the_defect": "most", "chemical_potentials_from_elements_at_0_K_eV": {"Ag": -0.17, "Ba": -5.12}, "in_equilibrium_with": ["solid AgS₂ (structure by analogy)", "solid Ag₂S from the Materials Project", "solid LaS₂ from the Materials Project"]}, "opposite_growth": {"chemical_potentials_from_elements_at_0_K_eV": {"Ag": 0.0, "Ba": -4.27}, "in_equilibrium_with": ["elemental Ag", "solid BaLaAgS₃ from OQMD", "solid BaS from the Materials Project"], "adds_to_formation_energy_eV": 0.68}}, "ground_state": {"method": "r²SCAN", "program": "our DFT code", "energy_above_hull_meV_per_atom": 0, "magnetic_order": "none"}, "notes_on_the_results": {"notes": ["Aligned by the mean electrostatic potential, HSE06's valence-band top lies 0.47 eV below r²SCAN's, and its conduction-band bottom 0.10 eV above r²SCAN's, whose gap is 1.68 eV with the supercell's settings. Unless it is said below, a deep level stays put while those edges move, so its depth changes by that edge's shift.", "The level (0/−1) is shallow: no deeper state of its hole was found by a search that began in PBEsol, and a hydrogen-like model with a calculated band mass of 0.94 free-electron masses binds it by roughly 0.064 eV. No positive state was found to be stable in the gap (though +1 misses by under 0.01 eV).", "At a charge of −1, it has 3 S at 2.56 to 2.62 Å and 1 Ag at 2.95 Å, where Ba had 7 S at 3.19 to 3.29 Å and 4 Ag at 3.85 Å (of which 3 Ag are now 4.73 to 4.88 Å away and 4 S are now 3.97 to 4.17 Å away), and lies 1.3 Å off the site.", "At a charge of +1 it or the atoms near it can rearrange, but the best such structure that was found misses being stable by 0.00 eV where it comes nearest: it has 5 S at 2.57 to 3.28 Å and 2 Ag at 3.21 to 3.88 Å, where Ba had 7 S at 3.19 to 3.29 Å and 4 Ag at 3.85 Å (of which 2 Ag are now 5.14 to 5.17 Å away and 2 S are now 4.36 to 4.40 Å away), and lies 1.5 Å off the site, and 2 S atoms have moved 1.0 to 1.2 Å towards the defect's site, and two S have formed a bond of 2.17 Å.", "Where Ag has a partly filled d or f shell, its levels are less sure, since r²SCAN misplaces such a shell. Much of the conduction-band bottom lies on La, whose 4f levels r²SCAN misplaces, so the defect's levels are less sure than usual.", "With the Fermi level less than 0.75 eV below the conduction-band bottom its energy is below zero, so it would form until it had pushed the Fermi level back."], "on_the_method": {"known_error": "This sort of defect wasn't checked systematically, but donors' levels deeper than 0.1 eV were 0.4 eV from measured ones on average, and anion vacancies' 0.6 eV; formation energies were 0.5 eV off for Schottky and Frenkel pairs, nearly all in halides, and a like calculation of neutral oxygen vacancies was 0.8 eV off."}}, "run_times": {"this_property": ["Our DFT code, r²SCAN single point (14 atoms, 36 k-points): 9 s on 4 vCPUs (AMD EPYC 9R45).", "Our DFT code, HSE06 single point with band energies (14 atoms, 36 k-points, bands at 2 k-points): 2.4 min on 16 vCPUs (AMD EPYC).", "Our DFT code, r²SCAN single point with band energies (14 atoms, 60 k-points, bands at 4 k-points): 10 s on 4 vCPUs (AMD EPYC).", "Our DFT code, r²SCAN DFPT Γ-point phonons, permittivity and Born charges with their ground state (14 atoms, 60 k-points, further k-points of its own for the field's response): 69 s on 16 vCPUs (AMD EPYC).", "pydefect, finite-size charge corrections, 18 runs: 2 to 3 s each on 4 vCPUs (AMD EPYC), summing to 38 s.", "Its runs, timed or not, include those on the perfect crystal, and any on an element, but not those behind its hull of competing phases."]}}